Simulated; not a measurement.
{"formula": "C8H13F2N3O3S", "space_group": "P2_1", "property": "electric field gradients and quadrupole couplings", "method": {"name": "r²SCAN+rVV10", "program": "dft", "known_error": "In our tests on 74 crystals, 83 quadrupole couplings of various elements lay typically 10% from the measured ones, and within 25% four times in five, though small ones can be far off."}, "notes": ["The gradients are for atoms at rest. Vzz is the tensor's principal value of largest size. A coupling is the size of eQVzz/h, for the isotope's tabulated quadrupole moment Q (Stone, IAEA, INDC(NDS)-0833, 2021). A site's number counts its element's sites in the structure's order.", "Our tests had no ²H, and no ¹⁴N in a molecule. Where water or a CH₃, NH₃ or NH₄ group turns, a measured coupling is an average, and can be far smaller.", "The remaining notes are on the crystal's structure and ground state.", "In a crystal of molecules, the gap in r²SCAN+rVV10 was typically 35 to 45% narrower than by G₀W₀ in our tests."], "caution": "Some of these results are doubtful; see the notes after them.", "structure": {"cell": {"a": 5.265, "b": 11.868, "c": 8.57, "beta": 105.31}, "sites": [["C", "2a", 0.0128, 0, 0.1569], ["C", "2a", 0.0236, 0.2348, 0.1755], ["C", "2a", 0.0705, 0.7792, 0.4895], ["C", "2a", 0.1249, 0.5566, 0.7547], ["C", "2a", 0.1638, 0.0632, 0.074], ["C", "2a", 0.2621, 0.7345, 0.6423], ["C", "2a", 0.3737, 0.6353, 0.4291], ["C", "2a", 0.4507, 0.5152, 0.4066], ["H", "2a", 0.0069, 0.9091, 0.1492], ["H", "2a", 0.1165, 0.3056, 0.4918], ["H", "2a", 0.1612, 0.849, 0.4411], ["H", "2a", 0.2503, 0.5134, 0.6927], ["H", "2a", 0.2776, 0.2256, 0.0289], ["H", "2a", 0.2707, 0.4395, 0.2051], ["H", "2a", 0.3218, 0.9322, 0.9797], ["H", "2a", 0.3387, 0.4561, 0.4603], ["H", "2a", 0.3653, 0.8026, 0.7192], ["H", "2a", 0.3401, 0.0062, 0.5312], ["H", "2a", 0.4086, 0.0625, 0.923], ["H", "2a", 0.4774, 0.6934, 0.3686], ["H", "2a", 0.4772, 0.3218, 0.8294], ["O", "2a", 0.0333, 0.3379, 0.1885], ["O", "2a", 0.4122, 0.4947, 0.2393], ["O", "2a", 0.4432, 0.663, 0.5993], ["N", "2a", 0.1194, 0.6707, 0.7437], ["N", "2a", 0.1545, 0.1773, 0.0827], ["N", "2a", 0.3118, 0.0174, 0.9897], ["S", "2a", 0.0231, 0.6614, 0.3518], ["F", "2a", 0.4685, 0.3575, 0.7179], ["F", "2a", 0.4986, 0.2827, 0.9711]], "relaxed_in": "r²SCAN+rVV10", "starting_structure": "a measured one from the Crystallography Open Database"}, "values": {"sites": {"C1": {"Vzz_1e21_V_per_m2": -1.03, "asymmetry": 0.62}, "C2": {"Vzz_1e21_V_per_m2": 2.11, "asymmetry": 0.7}, "C3": {"Vzz_1e21_V_per_m2": 2.52, "asymmetry": 0.56}, "C4": {"Vzz_1e21_V_per_m2": -4.02, "asymmetry": 0.75}, "C5": {"Vzz_1e21_V_per_m2": 3.05, "asymmetry": 0.94}, "C6": {"Vzz_1e21_V_per_m2": -3.95, "asymmetry": 0.75}, "C7": {"Vzz_1e21_V_per_m2": 4.28, "asymmetry": 0.76}, "C8": {"Vzz_1e21_V_per_m2": 3.41, "asymmetry": 0.41}, "H1": {"Vzz_1e21_V_per_m2": 2.9, "asymmetry": 0.11, "isotope": "2H", "quadrupole_coupling_size_MHz": 0.2, "highest_NQR_line_MHz": 0.156}, "H2": {"Vzz_1e21_V_per_m2": 2.82, "asymmetry": 0.01, "isotope": "2H", "quadrupole_coupling_size_MHz": 0.195, "highest_NQR_line_MHz": 0.147}, "H3": {"Vzz_1e21_V_per_m2": 2.7, "asymmetry": 0.03, "isotope": "2H", "quadrupole_coupling_size_MHz": 0.187, "highest_NQR_line_MHz": 0.142}, "H4": {"Vzz_1e21_V_per_m2": 2.72, "asymmetry": 0.05, "isotope": "2H", "quadrupole_coupling_size_MHz": 0.188, "highest_NQR_line_MHz": 0.143}, "H5": {"Vzz_1e21_V_per_m2": 1.92, "asymmetry": 0.26, "isotope": "2H", "quadrupole_coupling_size_MHz": 0.133, "highest_NQR_line_MHz": 0.108}, "H6": {"Vzz_1e21_V_per_m2": 3.47, "asymmetry": 0.16, "isotope": "2H", "quadrupole_coupling_size_MHz": 0.24, "highest_NQR_line_MHz": 0.189}, "H7": {"Vzz_1e21_V_per_m2": 3.25, "asymmetry": 0.18, "isotope": "2H", "quadrupole_coupling_size_MHz": 0.224, "highest_NQR_line_MHz": 0.178}, "H8": {"Vzz_1e21_V_per_m2": 2.69, "asymmetry": 0.08, "isotope": "2H", "quadrupole_coupling_size_MHz": 0.186, "highest_NQR_line_MHz": 0.143}, "H9": {"Vzz_1e21_V_per_m2": 2.53, "asymmetry": 0.05, "isotope": "2H", "quadrupole_coupling_size_MHz": 0.175, "highest_NQR_line_MHz": 0.133}, "H10": {"Vzz_1e21_V_per_m2": 2.65, "asymmetry": 0.06, "isotope": "2H", "quadrupole_coupling_size_MHz": 0.183, "highest_NQR_line_MHz": 0.14}, "H11": {"Vzz_1e21_V_per_m2": 3.43, "asymmetry": 0.13, "isotope": "2H", "quadrupole_coupling_size_MHz": 0.237, "highest_NQR_line_MHz": 0.185}, "H12": {"Vzz_1e21_V_per_m2": 2.54, "asymmetry": 0.05, "isotope": "2H", "quadrupole_coupling_size_MHz": 0.176, "highest_NQR_line_MHz": 0.134}, "H13": {"Vzz_1e21_V_per_m2": 1.39, "asymmetry": 0.05, "isotope": "2H", "quadrupole_coupling_size_MHz": 0.096, "highest_NQR_line_MHz": 0.073}, "O1": {"Vzz_1e21_V_per_m2": -13.3, "asymmetry": 0.64, "isotope": "17O", "quadrupole_coupling_size_MHz": 8.24, "highest_NQR_line_MHz": 2.31}, "O2": {"Vzz_1e21_V_per_m2": 16.3, "asymmetry": 0.96, "isotope": "17O", "quadrupole_coupling_size_MHz": 10.1, "highest_NQR_line_MHz": 2.69}, "O3": {"Vzz_1e21_V_per_m2": 18.6, "asymmetry": 0.94, "isotope": "17O", "quadrupole_coupling_size_MHz": 11.5, "highest_NQR_line_MHz": 3.08}, "N1": {"Vzz_1e21_V_per_m2": -6.54, "asymmetry": 0.05, "Vzz_axis": "at 90° to its shortest bond (to C)", "isotope": "14N", "quadrupole_coupling_size_MHz": 3.23, "highest_NQR_line_MHz": 2.46}, "N2": {"Vzz_1e21_V_per_m2": -5.44, "asymmetry": 0.84, "Vzz_axis": "at 86° to the line to its nearest atom, an H", "isotope": "14N", "quadrupole_coupling_size_MHz": 2.69, "highest_NQR_line_MHz": 2.58}, "N3": {"Vzz_1e21_V_per_m2": -6.08, "asymmetry": 0.44, "Vzz_axis": "at 88° to the line to its nearest atom, an H", "isotope": "14N", "quadrupole_coupling_size_MHz": 3.01, "highest_NQR_line_MHz": 2.59}, "S": {"Vzz_1e21_V_per_m2": -26.2, "asymmetry": 0.54, "isotope": "33S", "quadrupole_coupling_size_MHz": 43.9, "highest_NQR_line_MHz": 23.0}, "F1": {"Vzz_1e21_V_per_m2": 14.8, "asymmetry": 0.02}, "F2": {"Vzz_1e21_V_per_m2": 6.56, "asymmetry": 0.39}}}, "ground_state": {"method": "r²SCAN+rVV10", "program": "dft", "energy_above_hull_meV_per_atom": 203, "magnetic_order": "none"}, "notes_on_the_results": {"notes": ["By Löwdin's projections, N1's p orbital along the axis of Vzz holds 1.51 electrons, and the two across it 1.19 each on average; N2's p orbital along the axis of Vzz holds 1.52 electrons, and the two across it 1.26 each on average; N3's p orbital along the axis of Vzz holds 1.58 electrons, and the two across it 1.30 each on average. These counts move charge from anions to cations, so they compare only between sites with like neighbours, and to about 0.03 electron. In our tests such counts followed large changes of a gradient, but not always those of about 10%.", "Where the asymmetry is near 1, Vzz's sign and axis say little."]}, "run_times": {"this_property": ["r²SCAN+rVV10 single point with electric field gradients (60 atoms, 84 k-points): 35 s on 16 vCPUs (AMD EPYC).", "r²SCAN+rVV10 single point (60 atoms, 84 k-points): 62 s on 16 vCPUs (AMD EPYC).", "Together these used 26 vCPU-minutes."]}}